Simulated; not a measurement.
{"formula": "Sr3Ir4In4", "space_group": "I-43m", "property": "orbital make-up of the electronic states", "method": {"name": "r²SCAN, with Löwdin's projections of the states", "program": "our DFT code", "known_error": "In our tests on 61 crystals, our DFT code and VASP agreed within 0.05 eV on a centre and 1 point on a share nine times in ten, but another choice of orbitals often changes a share by 10 to 60% of itself, and typically moves a centre by 0.1 eV, or by 0.3 for an early metal's d and 0.7 for a metal's p."}, "notes": ["Our DFT code projects the states on free atoms' orbitals, made orthogonal by Löwdin's method, and our own script averages over energy, so counts and shares are approximate.", "A shell's centre is the mean energy of the middle 80% of its filled states, over all its element's atoms, and its marks are the means around their 10% and 90% points. Its count includes its share of the bonds, so a formally empty shell has one too.", "Energies are from the Fermi level, and states are counted down to −12 eV, or −17 for In 5s and In 5p. A shell may have gaps between its marks, so its centre is a mean and needn't be a level. Weight in a distant band can pull a mark far out, and the centre too.", "Densities of states are of both spins, and are converged to about 5%, except beside narrow peaks and in dips. Those at the Fermi level are averaged over about 0.1 eV, so beside a steep edge they take in its tail.", "The rest of the states lies in shells that aren't named, such as most elements' outer s, or in no orbital, as between the atoms. Most metals' empty p shells aren't projected on, so their neighbours' counts and shares take in part of that weight.", "The empty d shell of Sr is projected on for the shares, and not for the counts.", "The d shell of Sr is wide enough to take in part of the neighbours' states, so its weight at the Fermi level can be too high.", "These states are calculated without spin–orbit coupling, which would split In 5p and Ir 5d."], "values": {"filled_shells": {"Ir 5d": {"electrons_per_atom": 8.2, "centre_eV": -2.49, "lower_mark_eV": -4.8, "upper_mark_eV": -0.9}, "In 5s": {"electrons_per_atom": 1.4, "centre_eV": -5.78, "lower_mark_eV": -7.5, "upper_mark_eV": -2.2}, "In 5p": {"electrons_per_atom": 2.4, "centre_eV": -2.44, "lower_mark_eV": -5.1, "upper_mark_eV": -0.5}}, "states_at_the_fermi_level_per_eV_per_atom": 0.62, "mean_states_per_eV_per_atom_in_ranges_from_the_fermi_level": {"−1.5 to 0 eV": 0.76, "−0.3 to 0 eV": 0.75, "0 to 0.3 eV": 0.54, "0 to 1.5 eV": 0.37}, "shares_at_the_fermi_level_percent": {"Ir 5d": 45, "In 5p": 25, "Sr 4d": 15, "In 5s": 5, "the rest": 9}, "states_at_the_fermi_level_per_eV_per_atom_of_its_element": {"Sr 4d": 0.35, "Ir 5d": 0.78, "In 5s": 0.081, "In 5p": 0.43}}, "structure": {"cell": {"a": 8.155}, "sites": [["Sr", "6b", 0, 0.5, 0.5], ["Ir", "8c", 0.1173, 0.1173, 0.1173], ["In", "8c", 0.3003, 0.3003, 0.3003]], "relaxed_in": "r²SCAN", "starting_structure": "a calculated one from the Alexandria database"}, "ground_state": {"method": "r²SCAN", "program": "our DFT code", "energy_above_hull_meV_per_atom": 38, "magnetic_order": "none"}, "notes_on_the_results": {"notes": ["Within 1.5 eV of the Fermi level the density of states, per eV and atom and averaged over about 0.1 eV, is highest (1.79) at −1.30 eV. It stays above half of that from −2.23 to −1.07 eV, which reaches beyond those 1.5 eV. Within 1.5 eV of the Fermi level it is lowest (0.057) at +1.40 eV."]}, "run_times": {"this_property": ["Our DFT code, r²SCAN single point with density of states, 2 runs (11 atoms, 6×6×6 k-mesh, 12×12×12 k-mesh for the density of states): 26 to 30 s each on 16 vCPUs (AMD EPYC).", "Of these, the runs added for the analysis of the shells (methods run: r²SCAN) used 8.0 vCPU-minutes.", "Of these, the runs added for the analysis of the Fermi level (methods run: r²SCAN) used 6.9 vCPU-minutes.", "A calculation may also rest on runs that weren't added for it."]}}